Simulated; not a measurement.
{"formula": "Sr2MnZrS5", "space_group": "Cmc2_1", "property": "electric field gradients and quadrupole couplings", "method": {"name": "r²SCAN", "program": "dft", "known_error": "In our tests on 74 crystals, none a known magnet or with a U, 83 quadrupole couplings lay typically 10% from the measured ones, but small ones can be far off, and in four salts with nearly degenerate d orbitals Fe's Mössbauer splittings were mostly 1.6 to 3 times too large."}, "notes": ["The gradients are for atoms at rest. Vzz is the tensor's principal value of largest size. A coupling is the size of eQVzz/h, for the isotope's tabulated quadrupole moment Q (Stone, IAEA, INDC(NDS)-0833, 2021). A site's number counts its element's sites in the structure's order.", "The gradients are those of the magnetic state, whose order, uneven filling of the orbitals or slight distortion can give a site a gradient or an asymmetry that the structure's symmetry forbids. Where it makes a site's atoms differ, the largest is given. An NQR line leaves out the hyperfine field of that order, which would split it.", "The remaining notes are on the crystal's structure and ground state.", "r²SCAN can choose the wrong magnetic order, or give one to a crystal that really has none."], "caution": "Some of these results are doubtful; see the notes after them.", "structure": {"cell": {"a": 3.927, "b": 17.093, "c": 12.513}, "sites": [["Sr", "4a", 0, 0.102, 0], ["Sr", "4a", 0, 0.127, 0.3634], ["Mn", "4a", 0, 0.4418, 0.2301], ["Zr", "4a", 0, 0.2127, 0.6528], ["S", "4a", 0, 0.062, 0.6238], ["S", "4a", 0, 0.2803, 0.014], ["S", "4a", 0, 0.3033, 0.2914], ["S", "4a", 0, 0.3581, 0.6743], ["S", "4a", 0, 0.501, 0.3972]], "relaxed_in": "r²SCAN", "starting_structure": "a calculated one from the Alexandria database"}, "values": {"sites": {"Sr1": {"Vzz_1e21_V_per_m2": -6.02, "asymmetry": 0.92, "isotope": "87Sr", "quadrupole_coupling_size_MHz": 44.4, "highest_NQR_line_MHz": 6.87}, "Sr2": {"Vzz_1e21_V_per_m2": 2.82, "asymmetry": 0.25, "isotope": "87Sr", "quadrupole_coupling_size_MHz": 20.8, "highest_NQR_line_MHz": 3.45}, "Mn": {"Vzz_1e21_V_per_m2": 5.75, "asymmetry": 0.57, "Vzz_axis": "towards a neighbouring S", "isotope": "55Mn", "quadrupole_coupling_size_MHz": 45.9, "highest_NQR_line_MHz": 13.0}, "Zr": {"Vzz_1e21_V_per_m2": -6.86, "asymmetry": 0.45, "isotope": "91Zr", "quadrupole_coupling_size_MHz": 29.2, "highest_NQR_line_MHz": 8.44}, "S1": {"Vzz_1e21_V_per_m2": 0.69, "asymmetry": 0.84, "isotope": "33S", "quadrupole_coupling_size_MHz": 1.15, "highest_NQR_line_MHz": 0.64}, "S2": {"Vzz_1e21_V_per_m2": -3.72, "asymmetry": 0.83, "isotope": "33S", "quadrupole_coupling_size_MHz": 6.23, "highest_NQR_line_MHz": 3.45}, "S3": {"Vzz_1e21_V_per_m2": 1.48, "asymmetry": 0.6, "isotope": "33S", "quadrupole_coupling_size_MHz": 2.48, "highest_NQR_line_MHz": 1.31}, "S4": {"Vzz_1e21_V_per_m2": 1.61, "asymmetry": 0.51, "isotope": "33S", "quadrupole_coupling_size_MHz": 2.7, "highest_NQR_line_MHz": 1.41}, "S5": {"Vzz_1e21_V_per_m2": 2.3, "asymmetry": 0.56, "isotope": "33S", "quadrupole_coupling_size_MHz": 3.85, "highest_NQR_line_MHz": 2.02}}}, "ground_state": {"method": "r²SCAN", "program": "dft", "energy_above_hull_meV_per_atom": 19, "magnetic_order": "antiferromagnetic"}, "notes_on_the_results": {"notes": ["By Löwdin's projections, Mn's d orbitals hold 5.39 electrons, and dxy + dx²−y² − (dxz + dyz)/2 − dz² is +0.07, with z along the axis of Vzz. These counts move charge from anions to cations, so they compare only between sites with like neighbours, and to about 0.03 electron. A positive imbalance makes Vzz more positive, but uneven p orbitals, which aren't counted, often outweigh it.", "Where the asymmetry is near 1, Vzz's sign and axis say little.", "The remaining notes are on the crystal's structure and ground state.", "Without a U, the gap in r²SCAN of a compound with moments on an open d shell can be several times too narrow."]}, "run_times": {"this_property": ["r²SCAN single point with electric field gradients (36 atoms, 48 k-points, spin-polarised): 64 s on 16 vCPUs (AMD EPYC).", "r²SCAN single point (36 atoms, 48 k-points, spin-polarised): 84 s on 16 vCPUs (AMD EPYC).", "Together these used 39 vCPU-minutes."]}}